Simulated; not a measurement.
{"formula": "MgAu6", "space_group": "P4/mmm", "property": "optical response and colour of a metal", "method": {"name": "r²SCAN", "program": "dft", "known_error": "In our tests on 21 metals, its reflectance near 633 nm missed the measured one by 4 percentage points in the median, but by 19 to 28 in copper, TiN and AuAl₂, and in an earlier test by 38 in VN."}, "notes": ["The spectrum is that of independent particles, without local fields or spin–orbit coupling. The free electrons' damping isn't calculated, but taken as 0.1 eV. The transitions between bands are smeared by 0.1 eV, and their lifetimes, which would smooth peaks and dips, are left out.", "A reflectance is a flat surface's at normal incidence, and the colour is that of its mirror reflection in daylight. They and ε are means over polarisations. The film is free-standing and has that mean ε, and the sunlight is AM1.5G. The sphere is far smaller than the wavelength, and a value for a range is a mean over photon energy.", "r²SCAN puts the filled d bands of Au too high, so any transitions from them begin too low, in a true metal by some tenths of an eV.", "The lowest plasmon is taken as the first energy at which ε₁ rises through zero with an ε₂ under 2, or under 5 if that zero is sharp."], "caution": "The crystal's structure or ground state is in some doubt; see the notes after the results.", "values": {"unscreened_plasma_energy_of_free_electrons_eV": 6.36, "least_unscreened_plasma_energy_over_polarisations_eV": 6.17, "polarisation_of_plasmon_and_onset": "none, as they are those of the mean ε", "lowest_plasmon_eV": null, "interband_onset_eV": null, "reflectance_percent": {"450 nm": 51, "550 nm": 67, "633 nm": 77, "650 nm": 78}, "permittivity_at_633_nm": {"ε1": -15, "ε2": 10}, "interband_ε2": {"0.5 eV": 51, "0.75 eV": 23, "1 eV": 25, "1.25 eV": 29, "1.5 eV": 27, "2 eV": 9.2, "3 eV": 8.0, "5 eV": 4.8}, "plasmonic_quality_−ε1/ε2_at_633_nm": 1.5, "colour_CIELAB": {"L*": 86, "a*": 2, "b*": 15, "C*": 15}, "sunlight_absorbed_by_an_opaque_piece_percent": 28, "daylight_through_a_10_nm_film_percent": 39, "width_of_hyperbolic_range_eV": 0.0, "absorption_of_a_small_sphere_in_water_um2_per_um3": {"400 to 700 nm": 27, "700 to 1350 nm": 3.4}, "mean_interband_ε2_from_800_to_2500_nm": 28}, "structure": {"cell": {"a": 4.02, "c": 8.124}, "sites": [["Mg", "1a", 0, 0, 0], ["Au", "1b", 0, 0, 0.5], ["Au", "1c", 0.5, 0.5, 0], ["Au", "4i", 0, 0.5, 0.2565]], "relaxed_in": "r²SCAN", "starting_structure": "a calculated one from the Alexandria database"}, "ground_state": {"method": "r²SCAN", "program": "dft", "energy_above_hull_meV_per_atom": 65, "magnetic_order": "none"}, "notes_on_the_results": {"notes": ["The free electrons' plasma energy is 6.36 eV (6.2 across c and 6.7 along c). The mean ε₁ first rises through zero at 7.01 eV, but with an ε₂ of 3.3 that is too damped to count as a plasmon. With such a loss a zero counts only if its width is under a fifth of its energy, and this one's width is more than that energy. The mean ε has no plasmon up to 21 eV.", "Up to 8 eV, the mean ε₂ of the transitions between bands has a local peak of 29 at 1.2 eV. It is already over 1 at 0.3 eV, the lowest energy that is looked at, so no onset is given.", "At 633 nm, depending on the polarisation, it reflects 76% across c and 78% along c, a contrast of 2 points.", "The absorption of a small sphere of it in water has no strong, clear peak between 0.5 and 5 eV, but rises to 90 μm² per μm³ by 5 eV. The sphere's plasmon needs ε₁ near −3.5 and a small ε₂.", "From 6.98 eV to 7.06 eV, ε₁ is negative for one polarisation and positive for another. But to count as hyperbolic it has to be larger in size than ε₂ in both, and no such range is 0.05 eV wide. Within that stretch it comes nearest at 7.00 eV, where ε is −0.01 + 3.3i across c and 0.02 + 3.2i along c.", "The remaining notes are on the crystal's structure and ground state.", "Another structure of this formula, one from our own calculations in space group C2/m, lies 64 meV per atom below the crystal."]}, "run_times": {"this_property": ["r²SCAN single point with independent-particle optics (7 atoms, 486 k-points, 102 bands, k·p interpolation between the k-points): 77 s on 4 vCPUs (AMD EPYC)."]}}